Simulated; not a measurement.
{"formula": "SrLaRhO4", "space_group": "I4mm", "property": "Bader charges", "method": {"name": "r²SCAN, with Bader's analysis of the density", "program": "our DFT code", "known_error": "In our tests on over 100 crystals, our DFT code's and VASP's mean charges of an element differed by 0.01 e in the median, and by about 0.3 e at most, in perchlorates, where our DFT code's match a calculation with all the electrons."}, "notes": ["Sites are numbered by element in the order of the structure's list, and are given only where an element's atoms differ by 0.05 e or more.", "A Bader charge is not an oxidation state: in a salt it's usually smaller, and in an alloy it also counts how the atoms share the space.", "Our own script averages the atoms' charges, and gives any maximum of the density on a bond between two like atoms of a non-metal or metalloid to those atoms.", "Electrons between the atoms, as in an electride, count as an atom's unless the density has a maximum there."], "caution": "The crystal's structure or ground state is in some doubt; see the notes after the results.", "structure": {"cell": {"a": 3.961, "c": 12.389}, "sites": [["Sr", "2a", 0, 0, 0], ["La", "2a", 0, 0, 0.2807], ["Rh", "2a", 0, 0, 0.6345], ["O", "2a", 0, 0, 0.4679], ["O", "2a", 0, 0, 0.8048], ["O", "4b", 0, 0.5, 0.152]], "relaxed_in": "r²SCAN", "starting_structure": "a calculated one from the Alexandria database"}, "values": {"mean_charges_e": {"Sr": 1.59, "La": 2.11, "Rh": 1.33, "O": -1.26}, "charges_of_unlike_sites_e": {"O1": -1.32, "O2": -1.31, "O3": -1.2}, "mean_basin_volumes_Å3": {"Sr": 16.5, "La": 18.4, "Rh": 11.1, "O": 12.8}}, "ground_state": {"method": "r²SCAN", "program": "our DFT code", "energy_above_hull_meV_per_atom": 30, "magnetic_order": "none"}, "notes_on_the_results": {"notes": ["The remaining notes are on the crystal's structure and ground state.", "The ground state's bands, in r²SCAN, touch or overlap only slightly, and that functional can close a real gap."]}, "run_times": {"this_property": ["Our DFT code, r²SCAN single point with Bader charges (7 atoms, 972 k-points): 24 s on 4 vCPUs (AMD EPYC)."]}}